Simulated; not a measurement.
{"formula": "Na3Y2BiSe6", "space_group": "C2/m", "property": "refractive index and optical absorption", "method": {"name": "r²SCAN with spin–orbit coupling, by independent particles, with the shift that would give HSE06's gap without the coupling, and without excitons, local fields or phonons", "program": "dft", "known_error": "In our tests it missed 15 measured gaps of compounds of Tl, Pb or Bi by 0.4 eV on average, mostly too low, and eight refractive indices were 4% too high."}, "notes": ["Each transition is smeared by 0.1 eV, which limits how well an onset is placed.", "The remaining notes are on the crystal's structure and ground state.", "Without spin–orbit coupling, the gap in r²SCAN+rVV10 of a compound of Pb, Bi or Po can be far wider than the real one, as it is in PbTe and Bi₂Te₃.", "With spin–orbit coupling a gap in r²SCAN+rVV10 is usually too narrow, so it needn't be nearer the real one than the gap without."], "structure": {"cell": {"a": 7.176, "b": 12.43, "c": 7.288, "beta": 109.17}, "sites": [["Na", "2a", 0, 0, 0], ["Na", "4g", 0, 0.3374, 0], ["Y", "4h", 0, 0.1672, 0.5], ["Bi", "2d", 0, 0.5, 0.5], ["Se", "4i", 0.2385, 0, 0.7351], ["Se", "8j", 0.2486, 0.3302, 0.736]], "relaxed_in": "r²SCAN+rVV10", "starting_structure": "a calculated one from the Alexandria database"}, "values": {"refractive_index_at_long_wavelengths": 2.61, "electronic_permittivity": 6.79, "refractive_index_at_589_nm": 2.9, "refractive_index_at_589_nm_by_polarisation": {"perpendicular to the ab plane": 2.73, "along b": 2.99, "along a": 2.99}, "birefringence_at_long_wavelengths": 0.175, "birefringence_at_589_nm": 0.261, "abbe_number": 4.9, "onset_of_direct_absorption_at_1_per_μm_eV": 2.76, "onset_above_band_gap_eV": 0.08, "onset_of_direct_absorption_at_10_per_μm_eV": 2.77, "direct_absorption_at_589_nm_per_μm": 0, "efficiency_of_an_ideal_solar_cell_0.5_μm_thick_by_direct_absorption_percent": 7.5}, "ground_state": {"method": "r²SCAN+rVV10", "program": "dft", "energy_above_hull_meV_per_atom": 2, "magnetic_order": "none"}, "notes_on_the_results": {"notes": ["Every transition is moved up by 0.42 eV, which without the coupling would make the least direct gap 3.51 eV, as in HSE06. The coupling narrows r²SCAN's least direct gap by 0.76 eV, to 2.34 eV, which the shift makes 2.76 eV. It narrows r²SCAN's band gap by 0.48 eV, and the same change turns the 3.16 eV in HSE06 into 2.68 eV.", "Up to 10 eV, the mean ε₂, smoothed by 0.1 eV, has a peak of 11 at 5.0 eV.", "Sunlight (AM1.5G) offers 4.2 mA/cm² above the band gap of 2.68 eV, of which a film 500 nm thick on a mirror, with no reflection at its front, absorbs 3.4 by direct transitions. With only the radiative loss of a perfect absorber with that gap, a film's efficiency would be 7.5%.", "Without the coupling, by the same functional and shift, absorption would reach 1 per μm at 3.51 eV, which is 0.35 eV above its band gap of 3.16 eV; the index at 589 nm would be 2.76; the Abbe number would be 9.6; a film's efficiency would be 1.1%."]}, "run_times": {"this_property": ["r²SCAN single point, 2 runs (12 atoms): 19 s (36 k-points) and 26 s (135 k-points) on 4 vCPUs (Intel Xeon).", "r²SCAN single point with band energies (12 atoms, 36 k-points, bands at 80 k-points): 16 s on 16 vCPUs (Intel Xeon).", "r²SCAN single point with band energies (12 atoms, 36 k-points, bands at 36 k-points): 37 s on 4 vCPUs (Intel Xeon).", "HSE06 single point with band energies (12 atoms, 36 k-points, bands at 7 k-points): 43 s on 16 vCPUs (Intel Xeon).", "r²SCAN+SOC single point with band energies (12 atoms, 36 k-points, with a search for the band edges over many further k-points): 29 s on 16 vCPUs (Intel Xeon).", "r²SCAN+SOC single point with independent-particle optics (12 atoms, 36 k-points, 972-point k-mesh for the optics, 292 bands): 10 min on 16 vCPUs (Intel Xeon).", "r²SCAN single point with independent-particle optics (12 atoms, 36 k-points, 972-point k-mesh for the optics, 146 bands): 92 s on 16 vCPUs (Intel Xeon).", "r²SCAN single point with independent-particle optics (12 atoms, 4×4×4 k-mesh, 146 bands, k·p interpolation between the k-points): 2.8 min on 4 vCPUs (Intel Xeon).", "Together these used 3.8 vCPU-hours."]}}